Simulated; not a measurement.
{"formula": "ScIrSn", "space_group": "P-62m", "property": "electric field gradients and quadrupole couplings", "method": {"name": "r²SCAN", "program": "dft", "known_error": "These runs use's own PAW data, which differ from the ground state's."}, "notes": ["The gradients are for atoms at rest. Vzz is the tensor's principal value of largest size. A coupling is the size of eQVzz/h, for the isotope's tabulated quadrupole moment Q (Stone, IAEA, INDC(NDS)-0833, 2021). A site's number counts its element's sites in the structure's order.", "Spin–orbit coupling is left out, which can move the gradients at and beside Ir and Sn. In our tests it moved some heavy elements' by next to nothing, and Bi's in Bi₂Se₃ by over half."], "caution": "Some of these results are doubtful; see the notes after them.", "values": {"sites": {"Sc": {"Vzz_1e21_V_per_m2": 1.9, "asymmetry": 0.62, "isotope": "45Sc", "quadrupole_coupling_size_MHz": 10.1, "highest_NQR_line_MHz": 2.08}, "Ir1": {"Vzz_1e21_V_per_m2": 26.4, "asymmetry": 0.0, "Vzz_axis": "along c", "isotope": "191Ir", "quadrupole_coupling_size_MHz": 522, "highest_NQR_line_MHz": 261}, "Ir2": {"Vzz_1e21_V_per_m2": 39.8, "asymmetry": 0.0, "Vzz_axis": "along c", "isotope": "191Ir", "quadrupole_coupling_size_MHz": 786, "highest_NQR_line_MHz": 393}, "Sn": {"Vzz_1e21_V_per_m2": 13.0, "asymmetry": 0.25}}}, "structure": {"cell": {"a": 7.518, "c": 3.46}, "sites": [["Sc", "3f", 0.3944, 0, 0], ["Ir", "1a", 0, 0, 0], ["Ir", "2d", "1/3", "2/3", 0.5], ["Sn", "3g", 0.7244, 0, 0.5]], "relaxed_in": "r²SCAN", "starting_structure": "a calculated one, made by putting other elements into a structure from the Materials Project or the Crystallography Open Database and relaxing it with the learned potential PET-OMat"}, "ground_state": {"method": "r²SCAN", "program": "dft", "energy_above_hull_meV_per_atom": 0, "magnetic_order": "none", "kind_of_order_is_decided_in_this_method": false}, "notes_on_the_results": {"notes": ["By Löwdin's projections in the DFT code, Ir1's d orbitals hold 8.23 electrons, and dxy + dx²−y² − (dxz + dyz)/2 − dz² is +0.04, with z along the axis of Vzz; Ir2's d orbitals hold 8.19 electrons, and dxy + dx²−y² − (dxz + dyz)/2 − dz² is +0.05, with z along the axis of Vzz. These counts move charge from anions to cations, so they compare only between sites with like neighbours, and to about 0.03 electron. A positive imbalance makes Vzz more positive, but uneven p orbitals, which aren't counted, often outweigh it.", "The gradient at Ir1 and Ir2 is less sure than the known error says.", "At Sc and Sn, a coarser mesh of k-points may change the gradient by up to a quarter, or by 0.04 × 10²¹ V/m² where it is small."]}, "run_times": {"this_property": ["r²SCAN single point with electric field gradients (9 atoms, 2,904 k-points): 3.9 min on 4 vCPUs (Intel Xeon).", "r²SCAN single point with electric field gradients on a coarser k-mesh as a check (9 atoms, 1,458 k-points): 77 s on 4 vCPUs (Intel Xeon).", "r²SCAN single point (9 atoms, 686 k-points): 32 s on 4 vCPUs (AMD EPYC).", "Together these used 23 vCPU-minutes."]}}